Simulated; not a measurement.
{"formula": "C3H5N7O2", "space_group": "Cc", "property": "relaxed structure and formation energy", "method": {"name": "r²SCAN+rVV10", "program": "dft", "known_error": "On molecular and organic crystals with hydrogen in our tests, none with a Hubbard U, it put 14 formation energies 0.1 eV per atom below their measured enthalpies, and made volumes 5% too small, on average. Its competing phases and elements may have used any of our builds. Put on one zero, their energies agreed within 0.13 meV per atom in nine of ten, but about one magnetic run in fifty ended in another state."}, "notes": ["The hull is built from a list of measured and predicted phases of these elements, in the same method. Most of those were relaxed by a learned potential and then loosely by DFT, which in a few left the potential's cell as it was.", "The formation energy leaves out zero-point energy, which matters with so much hydrogen, and in our tests those of compounds rich in N–H bonds lay 0.06 to 0.19 eV per atom below their measured enthalpies.", "The cohesive energy is relative to free atoms, and not to free molecules.", "An organic compound can lie far above the hull and still keep, since its bonds change only over high barriers.", "The groups are judged by their atoms' distances, and leave out bonds to metals.", "A label such as C1 counts that element's sites, in the structure's order.", "The formation energy is relative to graphite, H₂ molecules, O₂ molecules and N₂ molecules.", "Our list of phases has no other structure of this formula, so none was compared.", "In a crystal of molecules, the gap in r²SCAN+rVV10 was typically 35 to 45% narrower than by G₀W₀ in our tests."], "values": {"formation_energy_eV_per_atom": -0.06, "energy_above_hull_meV_per_atom": 392, "cohesive_energy_eV_per_atom": 4.42, "band_gap_eV": 3.23, "gap_is_direct": false, "least_direct_gap_eV": 3.48, "density_g_per_cm3": 1.8, "volume_Å3_per_atom": 9.3, "magnetic_order": "none", "covalent_groups_of_non_metals_per_formula_unit": {"C3HN6O2": 1, "NH4": 1}, "dimensions_of_bonding": 0, "is_polar": true, "nearest_neighbours_Å": {"H–N": 1.03, "C–H": 1.08, "O–N": 1.29, "C–N": 1.3, "N–N": 1.32, "C–O": 1.33}, "neighbours": {"C1 and C2": "2 N at 1.31 to 1.37 Å and 1 C at 1.44 Å", "C3": "1 H at 1.08 Å, 1 N at 1.30 Å and 1 O at 1.33 Å (N–C–O 114°)", "H1": "1 N at 1.04 Å, facing 1 N at 1.92 Å (N–H···N 173°)", "H2": "1 C at 1.08 Å", "H3 and H5": "1 N at 1.03 to 1.04 Å, facing 1 O at 1.85 to 1.88 Å (N–H···O 161 to 174°)", "H4": "1 N at 1.03 Å, facing 1 N at 2.02 Å (N–H···N 163°)", "O1": "1 N at 1.29 Å", "O2": "1 C at 1.33 Å and 1 N at 1.40 Å (C–O–N 107°)", "N1": "4 H (2 at 1.03 and 2 at 1.04 Å)", "N2": "1 O at 1.29 Å, 1 N at 1.33 Å and 1 C at 1.35 Å", "N3": "2 C at 1.30 and 1.37 Å (102° apart)", "N4": "1 C at 1.31 Å and 1 O at 1.40 Å (C–N–O 103°)", "N5 and N7": "2 N at 1.32 to 1.33 Å (106 to 112° apart)", "N6": "1 N at 1.33 Å and 1 C at 1.33 Å (N–N–C 106°)"}, "lowest_mixture_of_other_formulas": [{"formula": "NH4CH2O2N", "space_group": "Ibam", "share_of_atoms": 0.404, "formation_energy_eV_per_atom": -0.731, "structure_is_from": "the Materials Project"}, {"formula": "N2", "space_group": "P4_2/mnm", "share_of_atoms": 0.324, "formation_energy_eV_per_atom": -0.047, "structure_is_from": "the Materials Project"}, {"formula": "NH4HCO3", "space_group": "Pccn", "share_of_atoms": 0.147, "formation_energy_eV_per_atom": -0.965, "structure_is_from": "the Materials Project"}, {"formula": "C", "share_of_atoms": 0.125}], "energy_above_that_mixture_meV_per_atom": 392}, "measured": ["Measured at 173 K: a = 3.706 Å, b = 25.344 Å, c = 7.213 Å and β = 101.82° (Yan et al., Dalton Trans., 2017; COD 7044308). The relaxed volume is 4.6% smaller. In the measured cell, the relaxed fractional coordinates put every atom but H within 0.12 Å of its measured place, and every H within 0.32 Å. A measured place of H is often rough, above all where it was found with X-rays, which hardly see H and put it too near the atom that it is bonded to.", "Measured: volume 9.75 Å³/atom (173 K, diffraction)."], "structure": {"cell": {"a": 3.542, "b": 25.042, "c": 7.291, "beta": 101.97}, "sites": [["C", "4a", 0, 0.1275, 0], ["C", "4a", 0.0697, 0.1624, 0.8545], ["C", "4a", 0.1497, 0.2328, 0.7172], ["H", "4a", 0.1668, 0.4295, 0.9575], ["H", "4a", 0.1895, 0.2733, 0.673], ["H", "4a", 0.2657, 0.4605, 0.1696], ["H", "4a", 0.3756, 0.078, 0.6087], ["H", "4a", 0.395, 0.018, 0.4992], ["O", "4a", 0.1628, 0.0429, 0.8847], ["O", "4a", 0.215, 0.1931, 0.6062], ["N", "4a", 0.0497, 0.4488, 0.0584], ["N", "4a", 0.0546, 0.074, 0.0057], ["N", "4a", 0.0564, 0.2168, 0.8713], ["N", "4a", 0.1611, 0.1456, 0.6986], ["N", "4a", 0.3742, 0.4023, 0.7531], ["N", "4a", 0.3867, 0.3577, 0.6558], ["N", "4a", 0.4743, 0.4442, 0.665]], "relaxed_in": "r²SCAN+rVV10", "before_relaxation": {"source": "a measured one from the Crystallography Open Database", "space_group": "Cc", "cell": {"a": 3.706, "b": 25.344, "c": 7.213, "beta": 101.82}, "sites": [["C", "4a", 0, 0.1272, 0], ["C", "4a", 0.085, 0.1623, 0.8562], ["C", "4a", 0.1776, 0.2319, 0.7239], ["H", "4a", 0.1112, 0.4357, 0.9754], ["H", "4a", 0.2019, 0.2681, 0.6949], ["H", "4a", 0.2062, 0.461, 0.1414], ["H", "4a", 0.3942, 0.0661, 0.6154], ["H", "4a", 0.3952, 0.0209, 0.5054], ["O", "4a", 0.1465, 0.0434, 0.8785], ["O", "4a", 0.241, 0.1933, 0.6103], ["N", "4a", 0.0322, 0.4516, 0.0578], ["N", "4a", 0.0379, 0.0748, 0.0022], ["N", "4a", 0.0801, 0.2163, 0.8772], ["N", "4a", 0.1779, 0.1458, 0.7007], ["N", "4a", 0.347, 0.4026, 0.7474], ["N", "4a", 0.3808, 0.358, 0.6531], ["N", "4a", 0.444, 0.4438, 0.6577]]}}, "notes_on_the_results": {"notes": ["DFT reaches this structure both by itself and after a learned potential has taken the relaxation's first steps. No distortion of lower symmetry was looked for, except any that an order of spins or orbitals brings, so the crystal may be unstable against one.", "The strongest bonds, judged by their lengths, form separate C₃HO₂N₆ and NH₄ groups, and the shortest contact between those is H–O at 1.85 Å. Between atoms other than H it is O–N at 2.88 Å.", "The relaxed crystal is itself among the listed phases, and the Materials Project or the COD lists a sample in its space group.", "No moments survive from a start with parallel spins.", "The band gap is indirect, from the zone-boundary point k = (0.5, 0.5, −0.5) to the zone-boundary point k = (0, 1, 0). The least direct gap lies at the zone-boundary point k = (0.5, 0.5, −0.5). Here k is in the reciprocal axes of the conventional cell."]}, "run_times": {"relaxation_and_ground_state": ["The learned potential PET-MAD, first guess at the structure, which DFT may not use (34 atoms): 25 s on 4 vCPUs (AMD EPYC).", "r²SCAN+rVV10 single point, 2 runs (34 atoms, 36 k-points, spin-polarised): 9 to 14 s each on 16 vCPUs (AMD EPYC).", "r²SCAN+rVV10 relaxation, 4 runs (34 atoms): from 9 s (36 k-points, 6 steps) to 23 s (36 k-points, 10 steps) on 16 vCPUs (AMD EPYC), summing to 65 s.", "r²SCAN+rVV10 single point with band energies, 3 runs (34 atoms, 48 k-points): from 10 s (bands at 39 k-points) to 21 s (bands at 111 k-points) on 16 vCPUs (AMD EPYC), summing to 43 s.", "Together these used 37 vCPU-minutes."]}}